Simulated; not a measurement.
{"material": "amorphous Er₀.₈Ba₀.₂O₀.₈₅N₀.₃₇ on GaN", "family": "amorphous insulators on GaN and silicon carbide", "design": {"channel": "GaN", "host": "Er", "guest": "Ba", "share": 0.2, "nitrogen": 0.3}, "what": "one periodic stack of amorphous Er₀.₈Ba₀.₂O₀.₈₅N₀.₃₇ and GaN(0001), with two interfaces", "formula": "Ba9Er37Ga120H18N139O45", "method": "Quenched from the melt with the learned potential PET-MAD, and partly relaxed in r²SCAN (our DFT code) with the channel's inner planes held. The barriers use this stack's line-up, HSE06 edges for the channel, and dielectric-dependent PBE0 edges for the vibrating glass. The channel is two mirrored halves, whose backs are capped with hydrogen and face each other across a gap.", "check_against_measurements": {"summary": "Barriers for holes were compared with 18 photoemission values from three groups, mostly of simple oxides on GaN. A change of insulator within one group's values was 0.63 eV off, against 1.03 eV for predicting no change, but among the metal oxides alone it was hardly better than predicting no change. Barriers for electrons failed the same check (1.6 eV off, no better than no change), and oxynitrides, the interface's own dipole and the other properties are unchecked.", "properties": {"barrier for holes": {"bar": "missed, with an error in a change of 0.63 eV, where 0.5 was allowed and predicting no change gives 1.03", "least_change_taken_as_resolved": "0.65 eV"}}, "failed": {"barrier for electrons": "an error in a change of 1.63 eV, against a bar of 0.50 and 1.60 for predicting no change"}}, "known_limit": "Against 12 measured cases on GaN and SiC, ten of this method's conduction edges were within about 0.8 eV, as often high as low. MgO's was about 3 eV too low, and that of an oxide of Al and Ti 1.5 eV too high. So a change in the barrier for electrons between insulators was no better than predicting none. Where our DFT code holds a lanthanide's 4f shell in the core, it uses pslibrary's PAW files with an added f projector. That projector was set by agreement with VASP, so a repeat in VASP isn't wholly independent.", "caveats": ["The learned potential treated Er as Y. DFT has Er with its 4f shell in the core, so the edges leave out any 4f levels.", "By our own rule, a cell is partly crystallised if its cations' strongest Bragg peak is over half a perfect crystal's. Glassy ones have 0.15 to 0.4 of it, and some lie between.", "The hybrid's gaps of these glasses can miss those of real films by about 2 eV either way. Silica's is 9.9 eV against a measured 8.9 (Afanas'ev and Stesmans, 2000), and MgO's barriers on GaN are 2.3 eV for holes and 0.1 for electrons, against a measured 1.2 and 2.8 (Supardan and colleagues, 2019)."], "quench_ps": 13.8, "partly_crystallised": false, "strongest_bragg_peak_of_the_cations": 0.266, "barriers_ev": {"electrons": 0.743, "holes": -0.58}, "r2scan_gap_at_one_k_point_ev": 0.007, "largest_force_left_ev_angstrom": 1.057, "structure_from_learned_potential": {"lattice_angstrom": [[9.567, 5.524, 0.0], [-9.567, 5.524, 0.0], [0.0, 0.0, 49.341]], "sites_fractional": [["Ga", 0.013, 0.5061, 0.5684], ["Ga", 0.1435, 0.8282, 0.5718], ["Ga", 0.007, 0.0056, 0.5586], ["Ga", 0.16, 0.3274, 0.5717], ["Ga", 0.3491, 0.6665, 0.5727], ["Ga", 0.3519, 0.1877, 0.5707], ["Ga", 0.4853, 0.471, 0.5673], ["Ga", 0.6705, 0.84, 0.5672], ["Ga", 0.4922, 0.9963, 0.5718], ["Ga", 0.6805, 0.335, 0.5715], ["Ga", 0.8166, 0.659, 0.5678], ["Ga", 0.8331, 0.1647, 0.5583], ["N", 0.1784, 0.6752, 0.558], ["N", 0.3252, 0.0016, 0.5598], ["N", 0.1759, 0.1718, 0.5554], ["N", 0.3272, 0.4924, 0.5566], ["N", 0.5023, 0.838, 0.5565], ["N", 0.5193, 0.3303, 0.5529], ["N", 0.6511, 0.6603, 0.5562], ["N", 0.8376, 0.0007, 0.552], ["N", 0.6622, 0.1608, 0.5572], ["N", 0.8414, 0.504, 0.557], ["N", 0.9853, 0.8274, 0.5544], ["N", 0.9998, 0.3349, 0.5546], ["Ga", 0.1699, 0.6689, 0.5172], ["Ga", 0.3318, 0.0003, 0.5177], ["Ga", 0.1716, 0.1712, 0.515], ["Ga", 0.3328, 0.5005, 0.5166], ["Ga", 0.4987, 0.8335, 0.5165], ["Ga", 0.5023, 0.3331, 0.5147], ["Ga", 0.664, 0.6653, 0.5158], ["Ga", 0.832, 0.9979, 0.5124], ["Ga", 0.6619, 0.1663, 0.5155], ["Ga", 0.8338, 0.4995, 0.5164], ["Ga", 0.9991, 0.83, 0.5144], ["Ga", 0.0034, 0.3367, 0.5146], ["N", 0.0, 0.5, 0.503], ["N", 0.1667, 0.8333, 0.503], ["N", 0.0, 0.0, 0.503], ["N", 0.1667, 0.3333, 0.503], ["N", 0.3333, 0.6667, 0.503], ["N", 0.3333, 0.1667, 0.503], ["N", 0.5, 0.5, 0.503], ["N", 0.6667, 0.8333, 0.503], ["N", 0.5, 0.0, 0.503], ["N", 0.6667, 0.3333, 0.503], ["N", 0.8333, 0.6667, 0.503], ["N", 0.8333, 0.1667, 0.503], ["Ga", 0.0, 0.5, 0.4634], ["Ga", 0.1667, 0.8333, 0.4634], ["Ga", 0.0, 0.0, 0.4634], ["Ga", 0.1667, 0.3333, 0.4634], ["Ga", 0.3333, 0.6667, 0.4634], ["Ga", 0.3333, 0.1667, 0.4634], ["Ga", 0.5, 0.5, 0.4634], ["Ga", 0.6667, 0.8333, 0.4634], ["Ga", 0.5, 0.0, 0.4634], ["Ga", 0.6667, 0.3333, 0.4634], ["Ga", 0.8333, 0.6667, 0.4634], ["Ga", 0.8333, 0.1667, 0.4634], ["N", 0.1667, 0.6667, 0.4504], ["N", 0.3333, 1.0, 0.4504], ["N", 0.1667, 0.1667, 0.4504], ["N", 0.3333, 0.5, 0.4504], ["N", 0.5, 0.8333, 0.4504], ["N", 0.5, 0.3333, 0.4504], ["N", 0.6667, 0.6667, 0.4504], ["N", 0.8333, 1.0, 0.4504], ["N", 0.6667, 0.1667, 0.4504], ["N", 0.8333, 0.5, 0.4504], ["N", 0.0, 0.8333, 0.4504], ["N", 1.0, 0.3333, 0.4504], ["Ga", 0.1667, 0.6667, 0.4107], ["Ga", 0.3333, 1.0, 0.4107], ["Ga", 0.1667, 0.1667, 0.4107], ["Ga", 0.3333, 0.5, 0.4107], ["Ga", 0.5, 0.8333, 0.4107], ["Ga", 0.5, 0.3333, 0.4107], ["Ga", 0.6667, 0.6667, 0.4107], ["Ga", 0.8333, 1.0, 0.4107], ["Ga", 0.6667, 0.1667, 0.4107], ["Ga", 0.8333, 0.5, 0.4107], ["Ga", 0.0, 0.8333, 0.4107], ["Ga", 1.0, 0.3333, 0.4107], ["N", 0.0, 0.5, 0.3978], ["N", 0.1667, 0.8333, 0.3978], ["N", 0.0, 0.0, 0.3978], ["N", 0.1667, 0.3333, 0.3978], ["N", 0.3333, 0.6667, 0.3978], ["N", 0.3333, 0.1667, 0.3978], ["N", 0.5, 0.5, 0.3978], ["N", 0.6667, 0.8333, 0.3978], ["N", 0.5, 0.0, 0.3978], ["N", 0.6667, 0.3333, 0.3978], ["N", 0.8333, 0.6667, 0.3978], ["N", 0.8333, 0.1667, 0.3978], ["Ga", 0.0, 0.5, 0.3581], ["Ga", 0.1667, 0.8333, 0.3581], ["Ga", 0.0, 0.0, 0.3581], ["Ga", 0.1667, 0.3333, 0.3581], ["Ga", 0.3333, 0.6667, 0.3581], ["Ga", 0.3333, 0.1667, 0.3581], ["Ga", 0.5, 0.5, 0.3581], ["Ga", 0.6667, 0.8333, 0.3581], ["Ga", 0.5, 0.0, 0.3581], ["Ga", 0.6667, 0.3333, 0.3581], ["Ga", 0.8333, 0.6667, 0.3581], ["Ga", 0.8333, 0.1667, 0.3581], ["N", 0.1667, 0.6667, 0.3451], ["N", 0.3333, 1.0, 0.3451], ["N", 0.1667, 0.1667, 0.3451], ["N", 0.3333, 0.5, 0.3451], ["N", 0.5, 0.8333, 0.3451], ["N", 0.5, 0.3333, 0.3451], ["N", 0.6667, 0.6667, 0.3451], ["N", 0.8333, 1.0, 0.3451], ["N", 0.6667, 0.1667, 0.3451], ["N", 0.8333, 0.5, 0.3451], ["N", 0.0, 0.8333, 0.3451], ["N", 1.0, 0.3333, 0.3451], ["H", 0.3333, 1.0, 0.3245], ["H", 0.1667, 0.1667, 0.3245], ["H", 0.3333, 0.5, 0.3245], ["H", 0.5, 0.8333, 0.3245], ["H", 0.6667, 0.6667, 0.3245], ["H", 0.6667, 0.1667, 0.3245], ["H", 0.8333, 0.5, 0.3245], ["H", 0.0, 0.8333, 0.3245], ["H", 1.0, 0.3333, 0.3245], ["Ga", 0.995, 0.4993, 0.0076], ["Ga", 0.1661, 0.8381, 0.0079], ["Ga", 0.9928, 0.9994, 0.9976], ["Ga", 0.1624, 0.335, 0.9995], ["Ga", 0.3365, 0.6679, 0.9988], ["Ga", 0.3222, 0.1806, 0.9965], ["Ga", 0.5038, 0.5005, 0.0071], ["Ga", 0.6642, 0.8393, 0.9982], ["Ga", 0.499, 0.0075, 0.9979], ["Ga", 0.6654, 0.3308, 0.9996], ["Ga", 0.8464, 0.6709, 0.9984], ["Ga", 0.8356, 0.1663, 0.0013], ["N", 0.1672, 0.6679, 0.0124], ["N", 0.3317, 0.0103, 0.0112], ["N", 0.1565, 0.1675, 0.0132], ["N", 0.3351, 0.5016, 0.013], ["N", 0.4953, 0.8374, 0.0122], ["N", 0.4994, 0.3312, 0.0135], ["N", 0.6737, 0.6709, 0.0107], ["N", 0.8285, 0.9972, 0.0137], ["N", 0.6662, 0.1667, 0.0128], ["N", 0.8281, 0.4986, 0.0141], ["N", 0.9996, 0.8368, 0.0143], ["N", 1.0, 0.3365, 0.0149], ["Ga", 0.1684, 0.6667, 0.0542], ["Ga", 0.3365, 0.0045, 0.0526], ["Ga", 0.165, 0.1658, 0.0521], ["Ga", 0.3316, 0.4995, 0.0533], ["Ga", 0.5005, 0.8349, 0.0519], ["Ga", 0.4996, 0.3308, 0.0533], ["Ga", 0.6697, 0.6699, 0.0526], ["Ga", 0.8332, 0.9994, 0.0526], ["Ga", 0.667, 0.1663, 0.0524], ["Ga", 0.8304, 0.4995, 0.0537], ["Ga", 0.9979, 0.8346, 0.0536], ["Ga", 0.9999, 0.3313, 0.0541], ["N", 0.0, 0.5, 0.0656], ["N", 0.1667, 0.8333, 0.0656], ["N", 0.0, 0.0, 0.0656], ["N", 0.1667, 0.3333, 0.0656], ["N", 0.3333, 0.6667, 0.0656], ["N", 0.3333, 0.1667, 0.0656], ["N", 0.5, 0.5, 0.0656], ["N", 0.6667, 0.8333, 0.0656], ["N", 0.5, 0.0, 0.0656], ["N", 0.6667, 0.3333, 0.0656], ["N", 0.8333, 0.6667, 0.0656], ["N", 0.8333, 0.1667, 0.0656], ["Ga", 0.0, 0.5, 0.1053], ["Ga", 0.1667, 0.8333, 0.1053], ["Ga", 0.0, 0.0, 0.1053], ["Ga", 0.1667, 0.3333, 0.1053], ["Ga", 0.3333, 0.6667, 0.1053], ["Ga", 0.3333, 0.1667, 0.1053], ["Ga", 0.5, 0.5, 0.1053], ["Ga", 0.6667, 0.8333, 0.1053], ["Ga", 0.5, 0.0, 0.1053], ["Ga", 0.6667, 0.3333, 0.1053], ["Ga", 0.8333, 0.6667, 0.1053], ["Ga", 0.8333, 0.1667, 0.1053], ["N", 0.1667, 0.6667, 0.1182], ["N", 0.3333, 1.0, 0.1182], ["N", 0.1667, 0.1667, 0.1182], ["N", 0.3333, 0.5, 0.1182], ["N", 0.5, 0.8333, 0.1182], ["N", 0.5, 0.3333, 0.1182], ["N", 0.6667, 0.6667, 0.1182], ["N", 0.8333, 1.0, 0.1182], ["N", 0.6667, 0.1667, 0.1182], ["N", 0.8333, 0.5, 0.1182], ["N", 0.0, 0.8333, 0.1182], ["N", 1.0, 0.3333, 0.1182], ["Ga", 0.1667, 0.6667, 0.1579], ["Ga", 0.3333, 1.0, 0.1579], ["Ga", 0.1667, 0.1667, 0.1579], ["Ga", 0.3333, 0.5, 0.1579], ["Ga", 0.5, 0.8333, 0.1579], ["Ga", 0.5, 0.3333, 0.1579], ["Ga", 0.6667, 0.6667, 0.1579], ["Ga", 0.8333, 1.0, 0.1579], ["Ga", 0.6667, 0.1667, 0.1579], ["Ga", 0.8333, 0.5, 0.1579], ["Ga", 0.0, 0.8333, 0.1579], ["Ga", 1.0, 0.3333, 0.1579], ["N", 0.0, 0.5, 0.1709], ["N", 0.1667, 0.8333, 0.1709], ["N", 0.0, 0.0, 0.1709], ["N", 0.1667, 0.3333, 0.1709], ["N", 0.3333, 0.6667, 0.1709], ["N", 0.3333, 0.1667, 0.1709], ["N", 0.5, 0.5, 0.1709], ["N", 0.6667, 0.8333, 0.1709], ["N", 0.5, 0.0, 0.1709], ["N", 0.6667, 0.3333, 0.1709], ["N", 0.8333, 0.6667, 0.1709], ["N", 0.8333, 0.1667, 0.1709], ["Ga", 0.0, 0.5, 0.2105], ["Ga", 0.1667, 0.8333, 0.2105], ["Ga", 0.0, 0.0, 0.2105], ["Ga", 0.1667, 0.3333, 0.2105], ["Ga", 0.3333, 0.6667, 0.2105], ["Ga", 0.3333, 0.1667, 0.2105], ["Ga", 0.5, 0.5, 0.2105], ["Ga", 0.6667, 0.8333, 0.2105], ["Ga", 0.5, 0.0, 0.2105], ["Ga", 0.6667, 0.3333, 0.2105], ["Ga", 0.8333, 0.6667, 0.2105], ["Ga", 0.8333, 0.1667, 0.2105], ["N", 0.1667, 0.6667, 0.2235], ["N", 0.3333, 1.0, 0.2235], ["N", 0.1667, 0.1667, 0.2235], ["N", 0.3333, 0.5, 0.2235], ["N", 0.5, 0.8333, 0.2235], ["N", 0.5, 0.3333, 0.2235], ["N", 0.6667, 0.6667, 0.2235], ["N", 0.8333, 1.0, 0.2235], ["N", 0.6667, 0.1667, 0.2235], ["N", 0.8333, 0.5, 0.2235], ["N", 0.0, 0.8333, 0.2235], ["N", 1.0, 0.3333, 0.2235], ["H", 0.3333, 1.0, 0.2442], ["H", 0.1667, 0.1667, 0.2442], ["H", 0.3333, 0.5, 0.2442], ["H", 0.5, 0.8333, 0.2442], ["H", 0.6667, 0.6667, 0.2442], ["H", 0.6667, 0.1667, 0.2442], ["H", 0.8333, 0.5, 0.2442], ["H", 0.0, 0.8333, 0.2442], ["H", 1.0, 0.3333, 0.2442], ["O", 0.2416, 0.7296, 0.9151], ["Er", 0.4667, 0.2217, 0.9373], ["Er", 0.1983, 0.4638, 0.8228], ["Ba", 0.3165, 0.3657, 0.6986], ["Er", 0.7648, 0.6769, 0.6859], ["Er", 0.8854, 0.8641, 0.622], ["O", 0.741, 0.3404, 0.6086], ["N", 0.1954, 0.677, 0.6633], ["Ba", 0.2346, 0.2237, 0.8737], ["Ba", 0.6296, 0.7402, 0.7492], ["Er", 0.9947, 0.4953, 0.6881], ["O", 0.2307, 0.9949, 0.8489], ["O", 0.566, 0.0365, 0.905], ["O", 0.5928, 0.8737, 0.7947], ["N", 0.3994, 0.6782, 0.6116], ["Er", 0.6158, 0.0587, 0.817], ["O", 0.5963, 0.2149, 0.8457], ["O", 0.4808, 0.9917, 0.6108], ["N", 0.881, 0.4006, 0.9201], ["Er", 0.2336, 0.2222, 0.6304], ["Er", 0.5493, 0.6884, 0.8204], ["N", 0.9749, 0.9749, 0.9607], ["N", 0.417, 0.3364, 0.6015], ["Ba", 0.969, 0.8222, 0.8669], ["Ba", 0.6473, 0.3717, 0.8033], ["Er", 0.8973, 0.2567, 0.6216], ["O", 0.037, 0.0202, 0.6483], ["N", 0.537, 0.7354, 0.906], ["O", 0.078, 0.1204, 0.7024], ["O", 0.8026, 0.1058, 0.8443], ["N", 0.0688, 0.7975, 0.6089], ["N", 0.2523, 0.8356, 0.6665], ["Er", 0.7792, 0.5182, 0.9343], ["Er", 0.7341, 0.1785, 0.9357], ["Er", 0.1083, 0.5173, 0.9356], ["O", 0.3458, 0.4361, 0.6499], ["Er", 0.8978, 0.5698, 0.6236], ["N", 0.8653, 0.7643, 0.7268], ["Er", 0.6747, 0.0799, 0.7458], ["Ba", 0.872, 0.3381, 0.8688], ["O", 0.8092, 0.6933, 0.9078], ["O", 0.5838, 0.2039, 0.7276], ["O", 0.1158, 0.5304, 0.8543], ["N", 0.1002, 0.2842, 0.6078], ["N", 0.4354, 0.0467, 0.7885], ["Er", 0.9101, 0.1497, 0.6837], ["Er", 0.373, 0.0912, 0.7462], ["O", 0.5413, 0.5196, 0.7939], ["O", 0.1741, 0.1007, 0.7722], ["Er", 0.3041, 0.6316, 0.8811], ["O", 0.5824, 0.5228, 0.7052], ["O", 0.9137, 0.6604, 0.965], ["O", 0.8437, 0.5446, 0.6676], ["Er", 0.0164, 0.7095, 0.7489], ["Er", 0.6799, 0.9407, 0.8755], ["O", 0.344, 0.6099, 0.7956], ["Er", 0.4607, 0.8393, 0.9352], ["N", 0.6903, 0.7557, 0.6506], ["O", 0.3284, 0.6501, 0.9619], ["N", 0.4708, 0.8735, 0.7383], ["Er", 0.9622, 0.3861, 0.7547], ["Er", 0.2013, 0.5027, 0.6347], ["Er", 0.6441, 0.416, 0.7335], ["O", 0.1035, 0.3546, 0.781], ["Er", 0.3661, 0.8062, 0.7784], ["O", 0.8282, 0.0032, 0.7505], ["O", 0.8218, 0.0588, 0.9147], ["O", 0.7409, 0.094, 0.6517], ["Er", 0.1632, 0.9814, 0.6796], ["Er", 0.2306, 0.9944, 0.8053], ["Er", 0.0125, 0.9935, 0.7374], ["O", 0.3473, 0.1139, 0.9031], ["O", 0.2208, 0.2731, 0.8216], ["O", 0.7598, 0.636, 0.6052], ["Er", 0.5975, 0.8865, 0.6335], ["N", 0.192, 0.9184, 0.7236], ["N", 0.219, 0.4354, 0.9101], ["O", 0.6678, 0.3306, 0.9623], ["O", 0.8754, 0.2648, 0.7171], ["O", 0.0416, 0.0192, 0.9037], ["O", 0.3339, 0.1755, 0.6673], ["O", 0.8715, 0.1819, 0.9654], ["O", 0.7741, 0.2067, 0.7833], ["Er", 0.5284, 0.5643, 0.6245], ["O", 0.6343, 0.8309, 0.9618], ["O", 0.0323, 0.4985, 0.6067], ["N", 0.3153, 0.2417, 0.961], ["O", 0.151, 0.3742, 0.9638], ["Ba", 0.9338, 0.1003, 0.8008], ["O", 0.4003, 0.5467, 0.8528], ["Er", 0.4334, 0.0459, 0.8706], ["Er", 0.7939, 0.8606, 0.932], ["Ba", 0.1419, 0.9102, 0.9335], ["Er", 0.5956, 0.6045, 0.8845], ["O", 0.4954, 0.0306, 0.9606], ["Er", 0.0383, 0.1701, 0.9378], ["Er", 0.3699, 0.4716, 0.9419], ["O", 0.8306, 0.4896, 0.7608], ["O", 0.5432, 0.4385, 0.9212], ["O", 0.4289, 0.3195, 0.7485], ["O", 0.4893, 0.8937, 0.8513], ["O", 0.1481, 0.7903, 0.7867], ["N", 0.7175, 0.7698, 0.8538], ["Ba", 0.5594, 0.2023, 0.6469], ["Er", 0.2667, 0.8116, 0.6233], ["N", 0.0146, 0.3444, 0.6612], ["Er", 0.2891, 0.7839, 0.709], ["Er", 0.3089, 0.3492, 0.781], ["N", 0.1024, 0.5863, 0.7288], ["O", 0.7419, 0.9214, 0.6017]]}, "structure_after_r2scan": {"lattice_angstrom": [[9.567, 5.524, 0.0], [-9.567, 5.524, 0.0], [0.0, 0.0, 49.341]], "sites_fractional": [["Ga", 0.0153, 0.5037, 0.5689], ["Ga", 0.1464, 0.8253, 0.5717], ["Ga", 0.0084, 0.004, 0.5688], ["Ga", 0.1603, 0.3251, 0.5722], ["Ga", 0.3508, 0.6645, 0.5733], ["Ga", 0.3511, 0.1874, 0.5705], ["Ga", 0.488, 0.4715, 0.5677], ["Ga", 0.6748, 0.8405, 0.5677], ["Ga", 0.4946, 0.9951, 0.5722], ["Ga", 0.6833, 0.3341, 0.5719], ["Ga", 0.8227, 0.661, 0.568], ["Ga", 0.8353, 0.1627, 0.5596], ["N", 0.1807, 0.6723, 0.5578], ["N", 0.329, 0.0012, 0.5597], ["N", 0.1756, 0.1702, 0.5558], ["N", 0.3294, 0.4922, 0.5569], ["N", 0.5048, 0.8368, 0.5569], ["N", 0.5216, 0.3303, 0.5531], ["N", 0.6544, 0.6598, 0.5565], ["N", 0.8409, 0.0003, 0.5529], ["N", 0.664, 0.1602, 0.5572], ["N", 0.8433, 0.5022, 0.5572], ["N", 0.9896, 0.8276, 0.5546], ["N", 0.0011, 0.3336, 0.5546], ["Ga", 0.1701, 0.6687, 0.5176], ["Ga", 0.3319, 0.0004, 0.5182], ["Ga", 0.1681, 0.1676, 0.5165], ["Ga", 0.3321, 0.4995, 0.5171], ["Ga", 0.4993, 0.8334, 0.517], ["Ga", 0.5022, 0.3327, 0.5151], ["Ga", 0.6644, 0.6652, 0.5164], ["Ga", 0.8346, 0.998, 0.5141], ["Ga", 0.6627, 0.166, 0.5161], ["Ga", 0.8345, 0.5, 0.5169], ["Ga", 0.9992, 0.8327, 0.5158], ["Ga", 0.0031, 0.3361, 0.5151], ["N", 0.0, 0.5, 0.503], ["N", 0.1667, 0.8333, 0.503], ["N", 0.0, 0.0, 0.503], ["N", 0.1667, 0.3333, 0.503], ["N", 0.3333, 0.6667, 0.503], ["N", 0.3333, 0.1667, 0.503], ["N", 0.5, 0.5, 0.503], ["N", 0.6667, 0.8333, 0.503], ["N", 0.5, 0.0, 0.503], ["N", 0.6667, 0.3333, 0.503], ["N", 0.8333, 0.6667, 0.503], ["N", 0.8333, 0.1667, 0.503], ["Ga", 0.0, 0.5, 0.4634], ["Ga", 0.1667, 0.8333, 0.4634], ["Ga", 0.0, 0.0, 0.4634], ["Ga", 0.1667, 0.3333, 0.4634], ["Ga", 0.3333, 0.6667, 0.4634], ["Ga", 0.3333, 0.1667, 0.4634], ["Ga", 0.5, 0.5, 0.4634], ["Ga", 0.6667, 0.8333, 0.4634], ["Ga", 0.5, 0.0, 0.4634], ["Ga", 0.6667, 0.3333, 0.4634], ["Ga", 0.8333, 0.6667, 0.4634], ["Ga", 0.8333, 0.1667, 0.4634], ["N", 0.1667, 0.6667, 0.4504], ["N", 0.3333, 1.0, 0.4504], ["N", 0.1667, 0.1667, 0.4504], ["N", 0.3333, 0.5, 0.4504], ["N", 0.5, 0.8333, 0.4504], ["N", 0.5, 0.3333, 0.4504], ["N", 0.6667, 0.6667, 0.4504], ["N", 0.8333, 1.0, 0.4504], ["N", 0.6667, 0.1667, 0.4504], ["N", 0.8333, 0.5, 0.4504], ["N", 0.0, 0.8333, 0.4504], ["N", 1.0, 0.3333, 0.4504], ["Ga", 0.1667, 0.6667, 0.4107], ["Ga", 0.3333, 1.0, 0.4107], ["Ga", 0.1667, 0.1667, 0.4107], ["Ga", 0.3333, 0.5, 0.4107], ["Ga", 0.5, 0.8333, 0.4107], ["Ga", 0.5, 0.3333, 0.4107], ["Ga", 0.6667, 0.6667, 0.4107], ["Ga", 0.8333, 1.0, 0.4107], ["Ga", 0.6667, 0.1667, 0.4107], ["Ga", 0.8333, 0.5, 0.4107], ["Ga", 0.0, 0.8333, 0.4107], ["Ga", 1.0, 0.3333, 0.4107], ["N", 0.0, 0.5, 0.3978], ["N", 0.1667, 0.8333, 0.3978], ["N", 0.0, 0.0, 0.3978], ["N", 0.1667, 0.3333, 0.3978], ["N", 0.3333, 0.6667, 0.3978], ["N", 0.3333, 0.1667, 0.3978], ["N", 0.5, 0.5, 0.3978], ["N", 0.6667, 0.8333, 0.3978], ["N", 0.5, 0.0, 0.3978], ["N", 0.6667, 0.3333, 0.3978], ["N", 0.8333, 0.6667, 0.3978], ["N", 0.8333, 0.1667, 0.3978], ["Ga", 0.0, 0.5, 0.3581], ["Ga", 0.1667, 0.8333, 0.3581], ["Ga", 0.0, 0.0, 0.3581], ["Ga", 0.1667, 0.3333, 0.3581], ["Ga", 0.3333, 0.6667, 0.3581], ["Ga", 0.3333, 0.1667, 0.3581], ["Ga", 0.5, 0.5, 0.3581], ["Ga", 0.6667, 0.8333, 0.3581], ["Ga", 0.5, 0.0, 0.3581], ["Ga", 0.6667, 0.3333, 0.3581], ["Ga", 0.8333, 0.6667, 0.3581], ["Ga", 0.8333, 0.1667, 0.3581], ["N", 0.1667, 0.6667, 0.3451], ["N", 0.3333, 1.0, 0.3451], ["N", 0.1667, 0.1667, 0.3451], ["N", 0.3333, 0.5, 0.3451], ["N", 0.5, 0.8333, 0.3451], ["N", 0.5, 0.3333, 0.3451], ["N", 0.6667, 0.6667, 0.3451], ["N", 0.8333, 1.0, 0.3451], ["N", 0.6667, 0.1667, 0.3451], ["N", 0.8333, 0.5, 0.3451], ["N", 0.0, 0.8333, 0.3451], ["N", 1.0, 0.3333, 0.3451], ["H", 0.3333, 1.0, 0.3245], ["H", 0.1667, 0.1667, 0.3245], ["H", 0.3333, 0.5, 0.3245], ["H", 0.5, 0.8333, 0.3245], ["H", 0.6667, 0.6667, 0.3245], ["H", 0.6667, 0.1667, 0.3245], ["H", 0.8333, 0.5, 0.3245], ["H", 0.0, 0.8333, 0.3245], ["H", 1.0, 0.3333, 0.3245], ["Ga", 0.9953, 0.4979, 0.0069], ["Ga", 0.1657, 0.8369, 0.0074], ["Ga", 0.9945, 0.9979, 0.9966], ["Ga", 0.164, 0.3352, 0.9994], ["Ga", 0.3367, 0.6641, 0.9981], ["Ga", 0.3247, 0.1797, 0.9949], ["Ga", 0.5031, 0.5011, 0.9999], ["Ga", 0.6626, 0.8354, 0.9988], ["Ga", 0.4992, 0.004, 0.9966], ["Ga", 0.6644, 0.3288, 0.9983], ["Ga", 0.8338, 0.6684, 0.9988], ["Ga", 0.8363, 0.1644, 0.0001], ["N", 0.1673, 0.6669, 0.0122], ["N", 0.3328, 0.0079, 0.0107], ["N", 0.1595, 0.1669, 0.0124], ["N", 0.333, 0.5001, 0.0132], ["N", 0.4945, 0.8359, 0.0119], ["N", 0.5, 0.3314, 0.0122], ["N", 0.6686, 0.6704, 0.0126], ["N", 0.8301, 0.9965, 0.0132], ["N", 0.6669, 0.165, 0.012], ["N", 0.8284, 0.4984, 0.0128], ["N", 0.9973, 0.8322, 0.0136], ["N", 0.9994, 0.3346, 0.0142], ["Ga", 0.1688, 0.6667, 0.0537], ["Ga", 0.337, 0.0051, 0.0519], ["Ga", 0.1657, 0.166, 0.0515], ["Ga", 0.3333, 0.4994, 0.0524], ["Ga", 0.5001, 0.8346, 0.0516], ["Ga", 0.4996, 0.3327, 0.0517], ["Ga", 0.6665, 0.6676, 0.0521], ["Ga", 0.8331, 0.9989, 0.0521], ["Ga", 0.6668, 0.1664, 0.0516], ["Ga", 0.8298, 0.4995, 0.0529], ["Ga", 0.9972, 0.8339, 0.0531], ["Ga", 0.0002, 0.3311, 0.0535], ["N", 0.0, 0.5, 0.0656], ["N", 0.1667, 0.8333, 0.0656], ["N", 0.0, 0.0, 0.0656], ["N", 0.1667, 0.3333, 0.0656], ["N", 0.3333, 0.6667, 0.0656], ["N", 0.3333, 0.1667, 0.0656], ["N", 0.5, 0.5, 0.0656], ["N", 0.6667, 0.8333, 0.0656], ["N", 0.5, 0.0, 0.0656], ["N", 0.6667, 0.3333, 0.0656], ["N", 0.8333, 0.6667, 0.0656], ["N", 0.8333, 0.1667, 0.0656], ["Ga", 0.0, 0.5, 0.1053], ["Ga", 0.1667, 0.8333, 0.1053], ["Ga", 0.0, 0.0, 0.1053], ["Ga", 0.1667, 0.3333, 0.1053], ["Ga", 0.3333, 0.6667, 0.1053], ["Ga", 0.3333, 0.1667, 0.1053], ["Ga", 0.5, 0.5, 0.1053], ["Ga", 0.6667, 0.8333, 0.1053], ["Ga", 0.5, 0.0, 0.1053], ["Ga", 0.6667, 0.3333, 0.1053], ["Ga", 0.8333, 0.6667, 0.1053], ["Ga", 0.8333, 0.1667, 0.1053], ["N", 0.1667, 0.6667, 0.1182], ["N", 0.3333, 1.0, 0.1182], ["N", 0.1667, 0.1667, 0.1182], ["N", 0.3333, 0.5, 0.1182], ["N", 0.5, 0.8333, 0.1182], ["N", 0.5, 0.3333, 0.1182], ["N", 0.6667, 0.6667, 0.1182], ["N", 0.8333, 1.0, 0.1182], ["N", 0.6667, 0.1667, 0.1182], ["N", 0.8333, 0.5, 0.1182], ["N", 0.0, 0.8333, 0.1182], ["N", 1.0, 0.3333, 0.1182], ["Ga", 0.1667, 0.6667, 0.1579], ["Ga", 0.3333, 1.0, 0.1579], ["Ga", 0.1667, 0.1667, 0.1579], ["Ga", 0.3333, 0.5, 0.1579], ["Ga", 0.5, 0.8333, 0.1579], ["Ga", 0.5, 0.3333, 0.1579], ["Ga", 0.6667, 0.6667, 0.1579], ["Ga", 0.8333, 1.0, 0.1579], ["Ga", 0.6667, 0.1667, 0.1579], ["Ga", 0.8333, 0.5, 0.1579], ["Ga", 0.0, 0.8333, 0.1579], ["Ga", 1.0, 0.3333, 0.1579], ["N", 0.0, 0.5, 0.1709], ["N", 0.1667, 0.8333, 0.1709], ["N", 0.0, 0.0, 0.1709], ["N", 0.1667, 0.3333, 0.1709], ["N", 0.3333, 0.6667, 0.1709], ["N", 0.3333, 0.1667, 0.1709], ["N", 0.5, 0.5, 0.1709], ["N", 0.6667, 0.8333, 0.1709], ["N", 0.5, 0.0, 0.1709], ["N", 0.6667, 0.3333, 0.1709], ["N", 0.8333, 0.6667, 0.1709], ["N", 0.8333, 0.1667, 0.1709], ["Ga", 0.0, 0.5, 0.2105], ["Ga", 0.1667, 0.8333, 0.2105], ["Ga", 0.0, 0.0, 0.2105], ["Ga", 0.1667, 0.3333, 0.2105], ["Ga", 0.3333, 0.6667, 0.2105], ["Ga", 0.3333, 0.1667, 0.2105], ["Ga", 0.5, 0.5, 0.2105], ["Ga", 0.6667, 0.8333, 0.2105], ["Ga", 0.5, 0.0, 0.2105], ["Ga", 0.6667, 0.3333, 0.2105], ["Ga", 0.8333, 0.6667, 0.2105], ["Ga", 0.8333, 0.1667, 0.2105], ["N", 0.1667, 0.6667, 0.2235], ["N", 0.3333, 1.0, 0.2235], ["N", 0.1667, 0.1667, 0.2235], ["N", 0.3333, 0.5, 0.2235], ["N", 0.5, 0.8333, 0.2235], ["N", 0.5, 0.3333, 0.2235], ["N", 0.6667, 0.6667, 0.2235], ["N", 0.8333, 1.0, 0.2235], ["N", 0.6667, 0.1667, 0.2235], ["N", 0.8333, 0.5, 0.2235], ["N", 0.0, 0.8333, 0.2235], ["N", 1.0, 0.3333, 0.2235], ["H", 0.3333, 1.0, 0.2442], ["H", 0.1667, 0.1667, 0.2442], ["H", 0.3333, 0.5, 0.2442], ["H", 0.5, 0.8333, 0.2442], ["H", 0.6667, 0.6667, 0.2442], ["H", 0.6667, 0.1667, 0.2442], ["H", 0.8333, 0.5, 0.2442], ["H", 0.0, 0.8333, 0.2442], ["H", 1.0, 0.3333, 0.2442], ["O", 0.2541, 0.7101, 0.9123], ["Er", 0.4789, 0.2074, 0.9365], ["Er", 0.2564, 0.4647, 0.8211], ["Ba", 0.3278, 0.3459, 0.6975], ["Er", 0.7592, 0.6637, 0.6858], ["Er", 0.8872, 0.8554, 0.622], ["O", 0.7452, 0.3361, 0.6086], ["N", 0.1965, 0.6734, 0.6629], ["Ba", 0.2673, 0.2278, 0.875], ["Ba", 0.6061, 0.7266, 0.7508], ["Er", 0.9974, 0.5037, 0.6891], ["O", 0.2465, 0.9862, 0.8481], ["O", 0.5821, 0.0276, 0.9029], ["O", 0.6332, 0.9042, 0.791], ["N", 0.3946, 0.6704, 0.6122], ["Er", 0.6301, 0.075, 0.817], ["O", 0.5933, 0.2092, 0.8452], ["O", 0.4824, 0.9837, 0.6111], ["N", 0.8946, 0.3958, 0.9196], ["Er", 0.2329, 0.2173, 0.6292], ["Er", 0.5577, 0.7341, 0.8233], ["N", 0.9863, 0.9701, 0.9599], ["N", 0.4181, 0.3387, 0.6011], ["Ba", 0.9821, 0.8349, 0.8676], ["Ba", 0.6053, 0.3763, 0.8041], ["Er", 0.8994, 0.2536, 0.6241], ["O", 0.0519, 0.0085, 0.6445], ["N", 0.5476, 0.7306, 0.9041], ["O", 0.0661, 0.1165, 0.6982], ["O", 0.8119, 0.1111, 0.8436], ["N", 0.077, 0.7824, 0.6083], ["N", 0.2199, 0.8085, 0.6672], ["Er", 0.7751, 0.5049, 0.9322], ["Er", 0.7469, 0.1708, 0.9341], ["Er", 0.125, 0.504, 0.9346], ["O", 0.3392, 0.427, 0.6498], ["Er", 0.9049, 0.5674, 0.6234], ["N", 0.8503, 0.7562, 0.7265], ["Er", 0.6527, 0.0552, 0.7507], ["Ba", 0.8899, 0.3437, 0.867], ["O", 0.8152, 0.6841, 0.9057], ["O", 0.5734, 0.1706, 0.7272], ["O", 0.1419, 0.4822, 0.8523], ["N", 0.1002, 0.285, 0.6086], ["N", 0.4375, 0.0533, 0.7886], ["Er", 0.894, 0.1596, 0.6895], ["Er", 0.3648, 0.0796, 0.7459], ["O", 0.4882, 0.5207, 0.7923], ["O", 0.1702, 0.0998, 0.7654], ["Er", 0.3121, 0.6013, 0.8819], ["O", 0.596, 0.4693, 0.6982], ["O", 0.8476, 0.6628, 0.9621], ["O", 0.8683, 0.569, 0.6667], ["Er", 0.9989, 0.7086, 0.7502], ["Er", 0.6972, 0.9435, 0.8769], ["O", 0.3468, 0.6646, 0.8058], ["Er", 0.4682, 0.8259, 0.934], ["N", 0.6804, 0.7419, 0.6511], ["O", 0.3241, 0.647, 0.9611], ["N", 0.4438, 0.8583, 0.7411], ["Er", 0.9599, 0.3929, 0.7563], ["Er", 0.1962, 0.4971, 0.6367], ["Er", 0.655, 0.3857, 0.7313], ["O", 0.1213, 0.3631, 0.7801], ["Er", 0.34, 0.8147, 0.781], ["O", 0.8229, 0.0252, 0.7368], ["O", 0.8285, 0.0369, 0.9161], ["O", 0.7437, 0.0861, 0.6538], ["Er", 0.1634, 0.9735, 0.6774], ["Er", 0.2415, 0.0245, 0.8064], ["Er", 0.0043, 0.9888, 0.7329], ["O", 0.3661, 0.1003, 0.9018], ["O", 0.2612, 0.2442, 0.8153], ["O", 0.7667, 0.6323, 0.6052], ["Er", 0.6042, 0.8836, 0.6346], ["N", 0.1827, 0.9209, 0.7214], ["N", 0.2328, 0.4201, 0.9096], ["O", 0.6751, 0.321, 0.9608], ["O", 0.8776, 0.3101, 0.7163], ["O", 0.0725, 0.0349, 0.9024], ["O", 0.3354, 0.1659, 0.6648], ["O", 0.8773, 0.1756, 0.9646], ["O", 0.7852, 0.2102, 0.7828], ["Er", 0.5206, 0.559, 0.6256], ["O", 0.6358, 0.8255, 0.9619], ["O", 0.0324, 0.4899, 0.6068], ["N", 0.3176, 0.2167, 0.9576], ["O", 0.1616, 0.3617, 0.9628], ["Ba", 0.9325, 0.1012, 0.8003], ["O", 0.4297, 0.5435, 0.8523], ["Er", 0.444, 0.0317, 0.8694], ["Er", 0.7952, 0.8325, 0.9361], ["Ba", 0.1617, 0.9161, 0.933], ["Er", 0.6137, 0.6087, 0.8828], ["O", 0.4963, 0.0189, 0.9588], ["Er", 0.0414, 0.1558, 0.9367], ["Er", 0.3769, 0.4442, 0.9422], ["O", 0.8246, 0.4876, 0.7619], ["O", 0.5476, 0.4214, 0.919], ["O", 0.4516, 0.3159, 0.7484], ["O", 0.5221, 0.8978, 0.8471], ["O", 0.1412, 0.8197, 0.7847], ["N", 0.7314, 0.7805, 0.8529], ["Ba", 0.5675, 0.2054, 0.6488], ["Er", 0.2723, 0.8079, 0.6246], ["N", 0.0032, 0.3455, 0.6622], ["Er", 0.2721, 0.7816, 0.7112], ["Er", 0.2953, 0.3235, 0.775], ["N", 0.0928, 0.5965, 0.7305], ["O", 0.7384, 0.912, 0.6029]]}, "definitions": "The barrier for holes is the channel's valence edge less the insulator's, and that for electrons is the insulator's conduction edge less the channel's. By our own rule, the glass's valence edge passes over one filled level for every 20 anions, which in oxides usually puts it 0.2 to 0.7 eV under the highest, and with nitrogen can put it further. Its conduction edge passes over up to as many empty levels that are spread over fewer than ten atoms.", "run_times": ["r²SCAN and HSE06 on the channel's crystal in our DFT code (4 atoms): 11 s on 16 vCPUs (Intel Xeon).", "melt, quench and vibrations of the glass with PET-MAD, 6 runs (100 atoms): 1,430 to 2,429 s each on 4 vCPUs (AMD EPYC).", "r²SCAN relaxation of the glass in our DFT code, 6 runs (100 atoms): 231 to 863 s each on 16 vCPUs (Intel Xeon).", "levels of the glass in our DFT code, once with HSE06 and twice with dielectric-dependent PBE0, 6 runs (100 atoms): 412 to 909 s each on 16 vCPUs (Intel Xeon).", "melt and quench of the insulator on the channel with PET-MAD, 10 runs (278 atoms): 721 to 1,579 s each on 16 vCPUs (AMD EPYC, Intel Xeon).", "r²SCAN relaxation of the stack in our DFT code, 10 runs (368 atoms): 763 to 2,109 s each on 16 vCPUs (Intel Xeon)."]}